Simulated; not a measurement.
{"series": "on several surfaces: first CpH dissociates at a bond to H; and in this step the two parts join again and leave", "what_changes": "the surface", "about": "These values are gathered from the members' own records, and the series may have further members that aren't given here. A pair of members is compared in the methods that have both. The methods disagree on it if two put it in opposite orders, each by more than any stated margin, and it's otherwise too close to tell if one is within that margin. Signs are counted likewise. A percentage is null where the mean size is within the margin. Agreement between methods doesn't show that they're right.", "quantities": [{"quantity": "the barrier from the lowest earlier minimum on the surface to the saddle, in eV", "methods_and_checks": [{"for": ["bare Al(111)", "bare Cu(111)", "bare Ir(111)", "bare Mo(110)", "bare Pt(111)", "bare Ru(0001)", "bare Ta(110)", "bare W(110)"], "about": "Plane-wave PAW DFT on slabs in the DFT code, with no zero-point terms. A learned potential proposed the structures, r²SCAN+rVV10 converged them, and any other method is a single point on those. Too few measurements were found to check this sort of step. Against the barrier to H₂'s desorption from Cu(111), derived from experiments, r²SCAN+rVV10 was 0.10 eV too high (11% of its size). On the same structures the error was 0.01 eV (1%) in rev-vdW-DF2, 0.01 eV (1%) in RPBE. RPBE has no dispersion term, so can put a state that dispersion binds, as it does a large adsorbed molecule, far too high. The methods' agreement is therefore also counted without it."}, {"for": ["bare Rh(111)"], "about": "Plane-wave PAW DFT on slabs in the DFT code, with no zero-point terms. A learned potential proposed the structures, r²SCAN+rVV10 converged them, and any other method is a single point on those. Too few measurements were found to check this sort of step. Against the barrier to H₂'s desorption from Cu(111), derived from experiments, r²SCAN+rVV10 was 0.10 eV too high (11% of its size). On the same structures the error was 0.01 eV (1%) in rev-vdW-DF2, 0.01 eV (1%) in RPBE. The methods' agreement is therefore also counted without them."}], "members": [{"member": "bare Al(111)", "r²SCAN+rVV10": 0.72, "rev-vdW-DF2": 0.65, "RPBE": 0.65}, {"member": "bare Cu(111)", "r²SCAN+rVV10": 1.14, "rev-vdW-DF2": 1.03, "RPBE": 1.01}, {"member": "bare Ir(111)", "r²SCAN+rVV10": 0.88, "rev-vdW-DF2": 0.87, "RPBE": 0.84}, {"member": "bare Mo(110)", "r²SCAN+rVV10": 1.0, "rev-vdW-DF2": 0.94, "RPBE": 0.95}, {"member": "bare Pt(111)", "note": "Its own record lists a doubt.", "r²SCAN+rVV10": 0.96, "rev-vdW-DF2": 0.84, "RPBE": 0.8}, {"member": "bare Rh(111)", "note": "Its own record lists a doubt.", "r²SCAN+rVV10": 0.95, "rev-vdW-DF2": 0.9, "RPBE": 0.86}, {"member": "bare Ru(0001)", "r²SCAN+rVV10": 0.89, "rev-vdW-DF2": 0.83, "RPBE": 0.79}, {"member": "bare Ta(110)", "r²SCAN+rVV10": 1.17, "rev-vdW-DF2": 1.07, "RPBE": 1.04}, {"member": "bare W(110)", "r²SCAN+rVV10": 0.95, "rev-vdW-DF2": 0.9, "RPBE": 0.91}], "agreement": {"margin": 0.03, "rev-vdW-DF2 against r²SCAN+rVV10": {"on_each_member's_sign": {"agree": 9, "disagree": 0}, "on_each_pair's_order": {"agree": 27, "disagree": 0, "too_close_to_tell": 9}, "mean_difference": -0.07, "mean_absolute_difference_as_percent_of_the_mean_size": 7.3, "mean_absolute_difference_in_changes_between_members_as_percent_of_their_mean_size": 26.0}, "RPBE against r²SCAN+rVV10": {"on_each_member's_sign": {"agree": 9, "disagree": 0}, "on_each_pair's_order": {"agree": 28, "disagree": 1, "too_close_to_tell": 7}, "mean_difference": -0.09, "mean_absolute_difference_as_percent_of_the_mean_size": 9.4, "mean_absolute_difference_in_changes_between_members_as_percent_of_their_mean_size": 33.5}}}, {"quantity": "the largest rise on the whole way from the reactants to the products, any desorption included, in eV", "methods_and_checks": [{"for": ["bare Al(111)", "bare Cu(111)", "bare Ir(111)", "bare Mo(110)", "bare Pt(111)", "bare Ru(0001)", "bare Ta(110)", "bare W(110)"], "about": "Plane-wave PAW DFT on slabs in the DFT code, with no zero-point terms. A learned potential proposed the structures, r²SCAN+rVV10 converged them, and any other method is a single point on those. Too few measurements were found to check this sort of step. Against the barrier to H₂'s desorption from Cu(111), derived from experiments, r²SCAN+rVV10 was 0.10 eV too high (11% of its size). On the same structures the error was 0.01 eV (1%) in rev-vdW-DF2, 0.01 eV (1%) in RPBE. RPBE has no dispersion term, so can put a state that dispersion binds, as it does a large adsorbed molecule, far too high. The methods' agreement is therefore also counted without it."}, {"for": ["bare Rh(111)"], "about": "Plane-wave PAW DFT on slabs in the DFT code, with no zero-point terms. A learned potential proposed the structures, r²SCAN+rVV10 converged them, and any other method is a single point on those. Too few measurements were found to check this sort of step. Against the barrier to H₂'s desorption from Cu(111), derived from experiments, r²SCAN+rVV10 was 0.10 eV too high (11% of its size). On the same structures the error was 0.01 eV (1%) in rev-vdW-DF2, 0.01 eV (1%) in RPBE. The methods' agreement is therefore also counted without them."}], "members": [{"member": "bare Al(111)", "r²SCAN+rVV10": 0.72, "rev-vdW-DF2": 0.76, "RPBE": 0.65}, {"member": "bare Cu(111)", "r²SCAN+rVV10": 1.49, "rev-vdW-DF2": 1.03, "RPBE": 1.01}, {"member": "bare Ir(111)", "r²SCAN+rVV10": 2.95, "rev-vdW-DF2": 2.48, "RPBE": 0.89}, {"member": "bare Mo(110)", "r²SCAN+rVV10": 3.57, "rev-vdW-DF2": 3.22, "RPBE": 1.75}, {"member": "bare Pt(111)", "note": "Its own record lists a doubt.", "r²SCAN+rVV10": 2.82, "rev-vdW-DF2": 2.28, "RPBE": 0.8}, {"member": "bare Rh(111)", "note": "Its own record lists a doubt.", "r²SCAN+rVV10": 3.32, "rev-vdW-DF2": 2.89, "RPBE": 1.27}, {"member": "bare Ru(0001)", "r²SCAN+rVV10": 3.31, "rev-vdW-DF2": 2.9, "RPBE": 1.27}, {"member": "bare Ta(110)", "r²SCAN+rVV10": 4.57, "rev-vdW-DF2": 3.85, "RPBE": 2.53}, {"member": "bare W(110)", "r²SCAN+rVV10": 3.69, "rev-vdW-DF2": 3.19, "RPBE": 1.75}], "agreement": {"margin": 0.03, "rev-vdW-DF2 against r²SCAN+rVV10": {"on_each_member's_sign": {"agree": 9, "disagree": 0}, "on_each_pair's_order": {"agree": 34, "disagree": 0, "too_close_to_tell": 2}, "mean_difference": -0.427, "mean_absolute_difference_as_percent_of_the_mean_size": 14.8, "mean_absolute_difference_in_changes_between_members_as_percent_of_their_mean_size": 16.0}, "RPBE against r²SCAN+rVV10": {"on_each_member's_sign": {"agree": 9, "disagree": 0}, "on_each_pair's_order": {"agree": 32, "disagree": 2, "too_close_to_tell": 2}, "mean_difference": -1.61, "mean_absolute_difference_as_percent_of_the_mean_size": 54.9, "mean_absolute_difference_in_changes_between_members_as_percent_of_their_mean_size": 55.3}}}, {"quantity": "the reaction energy, in eV", "methods_and_checks": [{"for": ["bare Al(111)", "bare Cu(111)", "bare Ir(111)", "bare Mo(110)", "bare Pt(111)", "bare Ru(0001)", "bare Ta(110)", "bare W(110)"], "about": "Plane-wave PAW DFT on slabs in the DFT code, with no zero-point terms. A learned potential proposed the structures, r²SCAN+rVV10 converged them, and any other method is a single point on those. Too few measurements were found to check this sort of step. Against the barrier to H₂'s desorption from Cu(111), derived from experiments, r²SCAN+rVV10 was 0.10 eV too high (11% of its size). On the same structures the error was 0.01 eV (1%) in rev-vdW-DF2, 0.01 eV (1%) in RPBE. RPBE has no dispersion term, so can put a state that dispersion binds, as it does a large adsorbed molecule, far too high. The methods' agreement is therefore also counted without it."}, {"for": ["bare Rh(111)"], "about": "Plane-wave PAW DFT on slabs in the DFT code, with no zero-point terms. A learned potential proposed the structures, r²SCAN+rVV10 converged them, and any other method is a single point on those. Too few measurements were found to check this sort of step. Against the barrier to H₂'s desorption from Cu(111), derived from experiments, r²SCAN+rVV10 was 0.10 eV too high (11% of its size). On the same structures the error was 0.01 eV (1%) in rev-vdW-DF2, 0.01 eV (1%) in RPBE. The methods' agreement is therefore also counted without them."}], "members": [{"member": "bare Al(111)", "r²SCAN+rVV10": 0.4, "rev-vdW-DF2": 0.45, "RPBE": -0.57}, {"member": "bare Cu(111)", "r²SCAN+rVV10": 1.49, "rev-vdW-DF2": 0.94, "RPBE": -0.48}, {"member": "bare Ir(111)", "r²SCAN+rVV10": 2.95, "rev-vdW-DF2": 2.48, "RPBE": 0.89}, {"member": "bare Mo(110)", "r²SCAN+rVV10": 3.57, "rev-vdW-DF2": 3.22, "RPBE": 1.75}, {"member": "bare Pt(111)", "note": "Its own record lists a doubt.", "r²SCAN+rVV10": 2.82, "rev-vdW-DF2": 2.28, "RPBE": 0.66}, {"member": "bare Rh(111)", "note": "Its own record lists a doubt.", "r²SCAN+rVV10": 3.32, "rev-vdW-DF2": 2.89, "RPBE": 1.27}, {"member": "bare Ru(0001)", "r²SCAN+rVV10": 3.31, "rev-vdW-DF2": 2.9, "RPBE": 1.27}, {"member": "bare Ta(110)", "r²SCAN+rVV10": 4.57, "rev-vdW-DF2": 3.85, "RPBE": 2.53}, {"member": "bare W(110)", "r²SCAN+rVV10": 3.69, "rev-vdW-DF2": 3.19, "RPBE": 1.75}], "agreement": {"margin": 0.03, "rev-vdW-DF2 against r²SCAN+rVV10": {"on_each_member's_sign": {"agree": 9, "disagree": 0}, "on_each_pair's_order": {"agree": 34, "disagree": 0, "too_close_to_tell": 2}, "mean_difference": -0.436, "mean_absolute_difference_as_percent_of_the_mean_size": 15.4, "mean_absolute_difference_in_changes_between_members_as_percent_of_their_mean_size": 15.9}, "RPBE against r²SCAN+rVV10": {"on_each_member's_sign": {"agree": 7, "disagree": 2}, "on_each_pair's_order": {"agree": 34, "disagree": 0, "too_close_to_tell": 2}, "mean_difference": -1.89, "mean_absolute_difference_as_percent_of_the_mean_size": 65.3, "mean_absolute_difference_in_changes_between_members_as_percent_of_their_mean_size": 22.9}}}]}